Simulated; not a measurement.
{"formula": "Rh3SnB", "space_group": "R-3m", "property": "optical response and colour of a metal", "method": {"name": "r²SCAN", "program": "dft", "known_error": "In our tests on 21 metals, its reflectance near 633 nm missed the measured one by 4 percentage points in the median, but by 19 to 28 in copper, TiN and AuAl₂, and in an earlier test by 38 in VN."}, "notes": ["The spectrum is that of independent particles, without local fields or spin–orbit coupling. The free electrons' damping isn't calculated, but taken as 0.1 eV. The transitions between bands are smeared by 0.1 eV, and their lifetimes, which would smooth peaks and dips, are left out.", "A reflectance is a flat surface's at normal incidence, and the colour is that of its mirror reflection in daylight. They and ε are means over polarisations. The film is free-standing and has that mean ε, and the sunlight is AM1.5G. The sphere is far smaller than the wavelength, and a value for a range is a mean over photon energy.", "The lowest plasmon is taken as the first energy at which ε₁ rises through zero with an ε₂ under 2, or under 5 if that zero is sharp. The strongest peak of energy loss can lie far higher. Over 8 eV ε₁ often grazes zero, so the plasmon can be many eV wide, and another zero could have counted. Its energy hasn't been tested against measurement."], "caution": "The crystal's structure or ground state is in some doubt; see the notes after the results.", "values": {"unscreened_plasma_energy_of_free_electrons_eV": 2.95, "least_unscreened_plasma_energy_over_polarisations_eV": 2.68, "polarisation_of_plasmon_and_onset": "along c", "lowest_plasmon_eV": 16.6, "interband_onset_eV": null, "reflectance_percent": {"450 nm": 63, "550 nm": 59, "633 nm": 60, "650 nm": 61}, "permittivity_at_633_nm": {"ε1": 3.3, "ε2": 33}, "interband_ε2": {"0.5 eV": 46, "0.75 eV": 46, "1 eV": 34, "1.25 eV": 28, "1.5 eV": 35, "2 eV": 32, "3 eV": 14, "5 eV": 8.3}, "colour_CIELAB": {"L*": 82, "a*": 2, "b*": -2, "C*": 3}, "sunlight_absorbed_by_an_opaque_piece_percent": 40, "daylight_through_a_10_nm_film_percent": 14, "width_of_hyperbolic_range_eV": 0.0, "absorption_of_a_small_sphere_in_water_um2_per_um3": {"400 to 700 nm": 12, "700 to 1350 nm": 3.5}, "mean_interband_ε2_from_800_to_2500_nm": 37}, "structure": {"cell": {"a": 5.545, "c": 16.039}, "sites": [["Rh", "18h", 0.1634, 0.8366, 0.4212], ["Sn", "6c", 0, 0, 0.1075], ["B", "6c", 0, 0, 0.3304]], "relaxed_in": "r²SCAN", "starting_structure": "a calculated one from the Alexandria database"}, "ground_state": {"method": "r²SCAN", "program": "dft", "energy_above_hull_meV_per_atom": 40, "magnetic_order": "none"}, "notes_on_the_results": {"notes": ["The free electrons' plasma energy is 2.95 eV (2.7 across c and 3.4 along c). The plasmon is given for light polarised along c, where the crystal conducts best. That polarisation's ε₁ first rises through zero at 0.49 eV, but with an ε₂ of 63 that is too damped to count as a plasmon. The lowest zero that is sharp, or has little loss, is the plasmon at 16.60 eV.", "Up to 8 eV, the mean ε₂ of the transitions between bands has local peaks of 35 at 1.6 eV and 10 at 4.5 eV. For light polarised along c, the ε₂ of the transitions between bands is already over 1 at 0.3 eV, the lowest energy that is looked at, so no onset is given. A clear window, in which it stays under 1 just above the plasmon, is looked for only where the plasmon lies under 5 eV.", "At 633 nm, by axis, ε is 7.0 + 39i across c and −4.1 + 20i along c. Depending on the polarisation, it reflects 62% across c and 58% along c, a contrast of 4 points.", "The absorption of a small sphere of it in water has no strong, clear peak between 0.5 and 5 eV, but rises to 56 μm² per μm³ by 5 eV. The sphere's plasmon needs ε₁ near −3.5 and a small ε₂.", "From 4.21 eV to 6.69 eV, ε₁ is negative for one polarisation and positive for another, and that is the widest of several such stretches. But to count as hyperbolic it has to be larger in size than ε₂ in both, and no such range is 0.05 eV wide. Within that stretch it comes nearest at 5.78 eV, where ε is −2.1 + 6.8i across c and 2.2 + 7.0i along c.", "The remaining notes are on the crystal's structure and ground state.", "The crystal lies 40 meV per atom above another structure of this formula, one from OQMD in space group P4/mbm."]}, "run_times": {"this_property": ["r²SCAN single point with independent-particle optics (10 atoms, 448 k-points, 144 bands, k·p interpolation between the k-points): 2.5 min on 4 vCPUs (Intel Xeon)."]}}